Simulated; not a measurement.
{"material": "amorphous Al₀.₈Ca₀.₂O₁.₄ on GaP", "family": "amorphous insulators on silicon, germanium and other cubic channels", "design": {"channel": "GaP", "host": "Al", "guest": "Ca", "share": 0.2, "nitrogen": 0}, "what": "one periodic stack of amorphous Al₀.₈Ca₀.₂O₁.₄ and GaP(001), with two interfaces", "formula": "Al48Ca12Ga48O96P40", "method": "A stack is periodic, with two abrupt interfaces on GaP(001), and has no native oxide, interlayer, hydrogen or fixed charge. Both of the channel's faces end in Ga. The insulator has just enough extra anions to take the electrons of the faces' cut bonds. The insulator was melted and quenched between the faces by the learned potential PET-MAD, with every mass set to 25 u, under restraints that keep the channel whole, its back bonds free of anions, the anions apart and the film unpolarised. Then r²SCAN relaxed it for up to about eight steps at one k-point, with the channel's inner planes held, and lined up the two sides by the potentials at their atoms. The insulator's edges are medians over 6 cells of the glass alone, which PET-MAD quenched and r²SCAN relaxed. They are from PBE0 with 1/ε∞ of exact exchange, in one snapshot of PET-MAD's zero-point and 300 K vibrations. The channel's edges are HSE06's at r²SCAN's lattice, with the valence edge raised as spin–orbit coupling raises r²SCAN's. The code is our DFT code, but for the channel's lattice and spin–orbit shift and the glass's ε∞, which are VASP's.", "check_against_measurements": {"summary": "This method failed its check, against internal photoemission from one group on 12 channels and photoemission from seven groups on silicon. Between channels, a change in the insulator's conduction edge over the channel's valence edge was 0.68 eV off (root mean square), where 0.5 was allowed and predicting no change gives 0.70. A change of insulator was 0.69 eV off for electrons, against 0.64, and 0.87 for holes, against 0.92. Without silica, both were about twice as far off as predicting no change. Against internal photoemission, the conduction edges of insulators other than silica lay 0.5 eV too low on silicon, on average, and 0.5 eV too high on germanium. Barriers for holes were 0.7 eV too high on average, and Al₂O₃'s and HfO₂'s on silicon 0.9 to 2.3 eV too high. Nine of the alloy channels weren't compared, SiGe among them. The channel's gap, which the barrier for electrons subtracts, is unchecked, as are the density, the permittivity and the bonds.", "properties": {}}, "caveats": ["The potential feels no long-range field, and it sets where the ions near the interface end up, and so the interface's dipole. Melting eight pairs again in r²SCAN moved their mean barriers by up to 0.7 eV, and the standard errors leave that out.", "A stack has a gap if r²SCAN gives it over 0.3 eV at its one k-point. The others are averaged in, and the mean is unsound if they are the majority.", "By our own rule, a cell is partly crystallised if its cations' strongest Bragg peak is over half a perfect crystal's. Glassy ones have 0.15 to 0.4 of it, and some lie between.", "The hybrid's gaps of these glasses can miss those of real films by about 2 eV either way. Silica's is 9.9 eV against a measured 8.9 (Afanas'ev and Stesmans, 2000)."], "against_photoemission": "This very pair wasn't compared. In the check's Al₂O₃ on GaP, the insulator's conduction edge over the channel's valence edge is 0.21 eV below one group's measured value, and the barrier for holes is 1.27 eV above what follows from that group's gap of the insulator. This design may miss by another amount.", "this_stack": {"electron_barrier_ev": 1.77, "hole_barrier_ev": 2.975, "r2scan_gap_at_one_k_point_ev": 2.293}, "mean_of_all_stacks": {"electron_barrier_ev": 1.882, "hole_barrier_ev": 2.866, "percent_with_a_gap": 100.0}, "partly_crystallised": false, "strongest_bragg_peak_of_the_cations": 0.197, "mean_atom_of_the_channel_faces": {"bonds_to_insulator_anions": 2.0, "bonds_to_insulator_cations": 0.188, "bonds_along_the_face": 0.0, "share_with_under_four_bonds": 0.0}, "largest_force_left_ev_angstrom": 0.021, "quench_ps": 13.8, "structure_from_learned_potential": {"lattice_angstrom": [[10.9, 0.0, 0.0], [0.0, 10.9, 0.0], [0.0, 0.0, 33.597]], "sites_fractional": [["Ga", 0.0448, 0.0324, 0.4056], ["Ga", 0.2489, 0.2439, 0.4076], ["Ga", 0.0288, 0.528, 0.4092], ["Ga", 0.2693, 0.7367, 0.4068], ["Ga", 0.4669, 0.9714, 0.4017], ["Ga", 0.7912, 0.2585, 0.4], ["Ga", 0.5393, 0.5239, 0.4048], ["Ga", 0.7567, 0.7398, 0.4057], ["P", 0.1317, 0.3805, 0.3674], ["P", 0.3773, 0.1277, 0.3644], ["P", 0.1321, 0.867, 0.3689], ["P", 0.3953, 0.6279, 0.3628], ["P", 0.6337, 0.3698, 0.3666], ["P", 0.9018, 0.126, 0.361], ["P", 0.629, 0.8729, 0.3674], ["P", 0.8887, 0.63, 0.3635], ["Ga", 0.0116, 0.2612, 0.3227], ["Ga", 0.2498, 0.9989, 0.3255], ["Ga", 0.0064, 0.7571, 0.3239], ["Ga", 0.2568, 0.503, 0.3255], ["Ga", 0.5037, 0.2516, 0.3246], ["Ga", 0.7561, 0.0035, 0.3256], ["Ga", 0.5077, 0.7563, 0.3225], ["Ga", 0.7549, 0.5017, 0.3252], ["P", 0.125, 0.125, 0.2839], ["P", 0.375, 0.375, 0.2839], ["P", 0.125, 0.625, 0.2839], ["P", 0.375, 0.875, 0.2839], ["P", 0.625, 0.125, 0.2839], ["P", 0.875, 0.375, 0.2839], ["P", 0.625, 0.625, 0.2839], ["P", 0.875, 0.875, 0.2839], ["Ga", 0.0, 0.0, 0.2433], ["Ga", 0.25, 0.25, 0.2433], ["Ga", 0.0, 0.5, 0.2433], ["Ga", 0.25, 0.75, 0.2433], ["Ga", 0.5, 0.0, 0.2433], ["Ga", 0.75, 0.25, 0.2433], ["Ga", 0.5, 0.5, 0.2433], ["Ga", 0.75, 0.75, 0.2433], ["P", 0.125, 0.375, 0.2028], ["P", 0.375, 0.125, 0.2028], ["P", 0.125, 0.875, 0.2028], ["P", 0.375, 0.625, 0.2028], ["P", 0.625, 0.375, 0.2028], ["P", 0.875, 0.125, 0.2028], ["P", 0.625, 0.875, 0.2028], ["P", 0.875, 0.625, 0.2028], ["Ga", 0.0, 0.25, 0.1622], ["Ga", 0.25, 0.0, 0.1622], ["Ga", 0.0, 0.75, 0.1622], ["Ga", 0.25, 0.5, 0.1622], ["Ga", 0.5, 0.25, 0.1622], ["Ga", 0.75, 0.0, 0.1622], ["Ga", 0.5, 0.75, 0.1622], ["Ga", 0.75, 0.5, 0.1622], ["P", 0.125, 0.125, 0.1217], ["P", 0.375, 0.375, 0.1217], ["P", 0.125, 0.625, 0.1217], ["P", 0.375, 0.875, 0.1217], ["P", 0.625, 0.125, 0.1217], ["P", 0.875, 0.375, 0.1217], ["P", 0.625, 0.625, 0.1217], ["P", 0.875, 0.875, 0.1217], ["Ga", 0.0026, 0.9973, 0.0789], ["Ga", 0.2477, 0.2485, 0.0818], ["Ga", 0.002, 0.4944, 0.0795], ["Ga", 0.2431, 0.756, 0.0808], ["Ga", 0.5029, 0.0032, 0.0798], ["Ga", 0.7469, 0.251, 0.08], ["Ga", 0.5056, 0.4989, 0.0801], ["Ga", 0.7518, 0.7494, 0.0796], ["P", 0.1199, 0.3579, 0.039], ["P", 0.3737, 0.1304, 0.0415], ["P", 0.1229, 0.8733, 0.0339], ["P", 0.3689, 0.6256, 0.0436], ["P", 0.6288, 0.3747, 0.0363], ["P", 0.8757, 0.1265, 0.0396], ["P", 0.6309, 0.879, 0.0368], ["P", 0.8732, 0.6192, 0.0393], ["Ga", 0.9712, 0.2543, 0.992], ["Ga", 0.2554, 0.0122, 0.9969], ["Ga", 0.0213, 0.7099, 0.9971], ["Ga", 0.2517, 0.4881, 0.0047], ["Ga", 0.4634, 0.2821, 0.0008], ["Ga", 0.7711, 0.9996, 0.9954], ["Ga", 0.4715, 0.768, 0.0057], ["Ga", 0.7642, 0.4888, 0.9925], ["O", 0.582, 0.0416, 0.5624], ["O", 0.9738, 0.9912, 0.8774], ["O", 0.1073, 0.112, 0.628], ["O", 0.4927, 0.2064, 0.9517], ["Ca", 0.6073, 0.8264, 0.567], ["Al", 0.94, 0.7509, 0.4794], ["O", 0.9379, 0.606, 0.4532], ["O", 0.2956, 0.7597, 0.8259], ["O", 0.7813, 0.4626, 0.5039], ["O", 0.8591, 0.7043, 0.5233], ["O", 0.7339, 0.1236, 0.4301], ["O", 0.7619, 0.7257, 0.5978], ["Ca", 0.7814, 0.2085, 0.7636], ["Ca", 0.7314, 0.7503, 0.9369], ["O", 0.5477, 0.1485, 0.8843], ["Ca", 0.6625, 0.5325, 0.699], ["Al", 0.2056, 0.7778, 0.7841], ["O", 0.7995, 0.1326, 0.8796], ["O", 0.0418, 0.508, 0.5284], ["O", 0.4349, 0.2238, 0.7392], ["O", 0.6851, 0.5967, 0.4315], ["Ca", 0.1405, 0.0548, 0.4961], ["Al", 0.4233, 0.8397, 0.7344], ["O", 0.0687, 0.2117, 0.8674], ["Al", 0.1488, 0.2063, 0.6681], ["Ca", 0.3595, 0.285, 0.5218], ["O", 0.3588, 0.1435, 0.5913], ["O", 0.9114, 0.4077, 0.9723], ["O", 0.1577, 0.2129, 0.5453], ["Al", 0.6588, 0.9355, 0.7784], ["O", 0.69, 0.2826, 0.8223], ["O", 0.8331, 0.7236, 0.8757], ["O", 0.518, 0.7987, 0.5044], ["O", 0.0791, 0.7076, 0.6658], ["O", 0.3654, 0.0219, 0.5139], ["Al", 0.1268, 0.8202, 0.5478], ["Al", 0.8684, 0.7993, 0.5683], ["O", 0.0609, 0.8425, 0.8002], ["O", 0.5103, 0.7216, 0.9535], ["O", 0.3703, 0.851, 0.8924], ["O", 0.9828, 0.1734, 0.9425], ["O", 0.4928, 0.6362, 0.5737], ["Al", 0.6888, 0.336, 0.5267], ["Al", 0.4275, 0.2401, 0.9043], ["Al", 0.2062, 0.1576, 0.8463], ["O", 0.5869, 0.9429, 0.9303], ["O", 0.0008, 0.5255, 0.7266], ["Al", 0.6029, 0.0994, 0.9325], ["O", 0.7414, 0.1234, 0.9562], ["O", 0.365, 0.8584, 0.4336], ["O", 0.1419, 0.3766, 0.9293], ["Ca", 0.0171, 0.3415, 0.5822], ["O", 0.5302, 0.8401, 0.7709], ["Ca", 0.5145, 0.5943, 0.5075], ["O", 0.0382, 0.3151, 0.6762], ["O", 0.4127, 0.8719, 0.587], ["O", 0.2179, 0.6324, 0.7611], ["O", 0.0679, 0.8273, 0.4983], ["O", 0.6552, 0.0545, 0.7382], ["Al", 0.7894, 0.5855, 0.6215], ["Al", 0.8898, 0.5457, 0.5366], ["O", 0.0334, 0.5411, 0.8933], ["O", 0.5755, 0.4215, 0.55], ["Al", 0.1933, 0.1098, 0.5836], ["O", 0.5906, 0.2658, 0.4906], ["Ca", 0.4189, 0.9317, 0.8322], ["O", 0.5142, 0.0265, 0.4513], ["O", 0.1084, 0.779, 0.8806], ["O", 0.7759, 0.8271, 0.7946], ["Al", 0.3187, 0.5727, 0.7248], ["Al", 0.9254, 0.7849, 0.7764], ["O", 0.2136, 0.4403, 0.8398], ["Al", 0.2927, 0.4874, 0.4591], ["O", 0.6778, 0.5678, 0.8228], ["O", 0.9334, 0.7885, 0.7258], ["Ca", 0.0756, 0.505, 0.791], ["O", 0.195, 0.3677, 0.7456], ["O", 0.228, 0.5171, 0.6835], ["O", 0.1297, 0.5795, 0.9786], ["O", 0.2918, 0.2282, 0.8071], ["O", 0.4557, 0.4923, 0.7201], ["Al", 0.2641, 0.9795, 0.7077], ["O", 0.3667, 0.7187, 0.7044], ["Al", 0.6389, 0.4254, 0.807], ["Al", 0.4371, 0.9131, 0.4817], ["Al", 0.1862, 0.4798, 0.8893], ["O", 0.6851, 0.5474, 0.9504], ["O", 0.9203, 0.1315, 0.8], ["Al", 0.7341, 0.0731, 0.5493], ["O", 0.2925, 0.5963, 0.9002], ["O", 0.7259, 0.0328, 0.4972], ["O", 0.2059, 0.1287, 0.7141], ["Al", 0.3559, 0.3723, 0.8324], ["Al", 0.1049, 0.4272, 0.7055], ["O", 0.8189, 0.9486, 0.566], ["O", 0.1772, 0.1078, 0.4282], ["O", 0.4284, 0.9788, 0.7062], ["O", 0.6599, 0.3902, 0.752], ["Al", 0.5427, 0.4953, 0.5949], ["O", 0.2874, 0.3284, 0.4524], ["Al", 0.8074, 0.505, 0.4537], ["O", 0.4443, 0.5289, 0.4484], ["O", 0.2822, 0.1911, 0.8912], ["O", 0.3782, 0.4117, 0.9771], ["O", 0.6192, 0.0256, 0.8194], ["Al", 0.5259, 0.108, 0.7097], ["O", 0.0172, 0.787, 0.5838], ["O", 0.4284, 0.4034, 0.6163], ["Al", 0.8767, 0.0585, 0.9234], ["O", 0.2063, 0.1193, 0.9604], ["O", 0.1908, 0.5933, 0.4318], ["Ca", 0.4834, 0.528, 0.9297], ["Al", 0.4516, 0.8622, 0.9353], ["Al", 0.8191, 1.0, 0.4565], ["O", 0.4724, 0.411, 0.7989], ["O", 0.5241, 0.1829, 0.6639], ["Al", 0.0831, 0.9095, 0.8495], ["Al", 0.6238, 0.1282, 0.4694], ["Al", 0.6669, 0.1481, 0.8491], ["O", 0.921, 0.6404, 0.8011], ["O", 0.2369, 0.7002, 0.5518], ["Al", 0.2828, 0.4691, 0.6341], ["O", 0.6483, 0.5151, 0.6324], ["O", 0.9706, 0.0344, 0.4549], ["Al", 0.1877, 0.5411, 0.5465], ["Al", 0.4988, 0.3697, 0.7488], ["O", 0.8359, 0.607, 0.6706], ["O", 0.7824, 0.227, 0.5498], ["O", 0.8707, 0.389, 0.4246], ["O", 0.2742, 0.2941, 0.6529], ["Al", 0.4155, 0.2445, 0.6326], ["O", 0.312, 0.6466, 0.6288], ["O", 0.189, 0.4591, 0.5915], ["Al", 0.425, 0.0154, 0.5643], ["O", 0.8572, 0.9231, 0.9543], ["O", 0.9447, 0.6735, 0.9481], ["O", 0.8309, 0.8351, 0.4468], ["Al", 0.1367, 0.2094, 0.9227], ["O", 0.4332, 0.3787, 0.879], ["Al", 0.7868, 0.6806, 0.8274], ["Al", 0.2696, 0.7364, 0.8767], ["Al", 0.0243, 0.4967, 0.9461], ["Ca", 0.036, 0.8985, 0.6397], ["Al", 0.3622, 0.7218, 0.586], ["Al", 0.9373, 0.1301, 0.8501], ["Al", 0.2737, 0.2313, 0.7529], ["Al", 0.9775, 0.6932, 0.8963], ["O", 0.2739, 0.8907, 0.7528], ["O", 0.2099, 0.0024, 0.8378], ["O", 0.1728, 0.967, 0.5612], ["O", 0.3009, 0.4919, 0.5117], ["O", 0.8658, 0.4964, 0.5851], ["O", 0.2218, 0.8939, 0.6671], ["Al", 0.2376, 0.7282, 0.6676], ["O", 0.3708, 0.8939, 0.9799], ["Al", 0.9634, 0.6568, 0.6981]]}, "structure_after_r2scan": {"lattice_angstrom": [[10.9, 0.0, 0.0], [0.0, 10.9, 0.0], [0.0, 0.0, 33.597]], "sites_fractional": [["Ga", 0.0352, 0.0316, 0.4073], ["Ga", 0.24, 0.2406, 0.4092], ["Ga", 0.0157, 0.5288, 0.411], ["Ga", 0.2586, 0.7356, 0.4071], ["Ga", 0.4575, 0.9679, 0.4024], ["Ga", 0.783, 0.2592, 0.4007], ["Ga", 0.527, 0.5239, 0.4066], ["Ga", 0.7458, 0.7393, 0.4069], ["P", 0.1246, 0.3801, 0.3689], ["P", 0.3717, 0.1273, 0.3655], ["P", 0.1252, 0.8679, 0.3695], ["P", 0.3879, 0.627, 0.3637], ["P", 0.6262, 0.3709, 0.3675], ["P", 0.896, 0.1268, 0.3619], ["P", 0.6218, 0.8725, 0.3679], ["P", 0.8817, 0.631, 0.3648], ["Ga", 0.0094, 0.2594, 0.3232], ["Ga", 0.2471, 0.9978, 0.3257], ["Ga", 0.0031, 0.7546, 0.3242], ["Ga", 0.2523, 0.4996, 0.3259], ["Ga", 0.5007, 0.2491, 0.3249], ["Ga", 0.7531, 0.0021, 0.3258], ["Ga", 0.5039, 0.7532, 0.3229], ["Ga", 0.7514, 0.4999, 0.3257], ["P", 0.125, 0.125, 0.2839], ["P", 0.375, 0.375, 0.2839], ["P", 0.125, 0.625, 0.2839], ["P", 0.375, 0.875, 0.2839], ["P", 0.625, 0.125, 0.2839], ["P", 0.875, 0.375, 0.2839], ["P", 0.625, 0.625, 0.2839], ["P", 0.875, 0.875, 0.2839], ["Ga", 0.0, 0.0, 0.2433], ["Ga", 0.25, 0.25, 0.2433], ["Ga", 0.0, 0.5, 0.2433], ["Ga", 0.25, 0.75, 0.2433], ["Ga", 0.5, 0.0, 0.2433], ["Ga", 0.75, 0.25, 0.2433], ["Ga", 0.5, 0.5, 0.2433], ["Ga", 0.75, 0.75, 0.2433], ["P", 0.125, 0.375, 0.2028], ["P", 0.375, 0.125, 0.2028], ["P", 0.125, 0.875, 0.2028], ["P", 0.375, 0.625, 0.2028], ["P", 0.625, 0.375, 0.2028], ["P", 0.875, 0.125, 0.2028], ["P", 0.625, 0.875, 0.2028], ["P", 0.875, 0.625, 0.2028], ["Ga", 0.0, 0.25, 0.1622], ["Ga", 0.25, 0.0, 0.1622], ["Ga", 0.0, 0.75, 0.1622], ["Ga", 0.25, 0.5, 0.1622], ["Ga", 0.5, 0.25, 0.1622], ["Ga", 0.75, 0.0, 0.1622], ["Ga", 0.5, 0.75, 0.1622], ["Ga", 0.75, 0.5, 0.1622], ["P", 0.125, 0.125, 0.1217], ["P", 0.375, 0.375, 0.1217], ["P", 0.125, 0.625, 0.1217], ["P", 0.375, 0.875, 0.1217], ["P", 0.625, 0.125, 0.1217], ["P", 0.875, 0.375, 0.1217], ["P", 0.625, 0.625, 0.1217], ["P", 0.875, 0.875, 0.1217], ["Ga", 0.0011, 0.9975, 0.0793], ["Ga", 0.2459, 0.2499, 0.0821], ["Ga", 0.9996, 0.4961, 0.08], ["Ga", 0.242, 0.7565, 0.0809], ["Ga", 0.5012, 0.0035, 0.0804], ["Ga", 0.7459, 0.2511, 0.0803], ["Ga", 0.5037, 0.4995, 0.0802], ["Ga", 0.7494, 0.7508, 0.0801], ["P", 0.1146, 0.3575, 0.0398], ["P", 0.3711, 0.1297, 0.0425], ["P", 0.1188, 0.8726, 0.0345], ["P", 0.3653, 0.6245, 0.0437], ["P", 0.6241, 0.3725, 0.037], ["P", 0.8724, 0.1247, 0.0406], ["P", 0.6249, 0.8777, 0.0375], ["P", 0.8681, 0.6189, 0.0404], ["Ga", 0.9678, 0.2521, 0.9934], ["Ga", 0.2486, 0.0148, 0.9986], ["Ga", 0.0141, 0.71, 0.9979], ["Ga", 0.2447, 0.4883, 0.0052], ["Ga", 0.4571, 0.2818, 0.0015], ["Ga", 0.7609, 0.0001, 0.9971], ["Ga", 0.4637, 0.7693, 0.0056], ["Ga", 0.7573, 0.4877, 0.9941], ["O", 0.5461, 0.0444, 0.5615], ["O", 0.9551, 0.989, 0.8782], ["O", 0.0807, 0.0937, 0.6335], ["O", 0.479, 0.2026, 0.9528], ["Ca", 0.5806, 0.8302, 0.5703], ["Al", 0.919, 0.7517, 0.4822], ["O", 0.9209, 0.6076, 0.4557], ["O", 0.2754, 0.754, 0.8278], ["O", 0.7567, 0.4647, 0.5053], ["O", 0.8363, 0.7061, 0.5263], ["O", 0.7216, 0.1244, 0.4305], ["O", 0.7373, 0.7268, 0.6013], ["Ca", 0.7623, 0.2057, 0.763], ["Ca", 0.7186, 0.7511, 0.9386], ["O", 0.5325, 0.1487, 0.8851], ["Ca", 0.6296, 0.5231, 0.6985], ["Al", 0.1844, 0.7691, 0.7862], ["O", 0.7808, 0.1306, 0.8813], ["O", 0.0151, 0.5049, 0.5301], ["O", 0.4124, 0.2141, 0.7423], ["O", 0.6722, 0.5967, 0.4322], ["Ca", 0.1213, 0.056, 0.4988], ["Al", 0.4009, 0.8296, 0.7355], ["O", 0.0521, 0.2088, 0.8692], ["Al", 0.1208, 0.195, 0.6715], ["Ca", 0.3666, 0.286, 0.5186], ["O", 0.3258, 0.1383, 0.5934], ["O", 0.9041, 0.4063, 0.9748], ["O", 0.108, 0.2002, 0.5502], ["Al", 0.6371, 0.9305, 0.7792], ["O", 0.6725, 0.2783, 0.8226], ["O", 0.8165, 0.7186, 0.8772], ["O", 0.493, 0.8023, 0.5075], ["O", 0.051, 0.6912, 0.6669], ["O", 0.3407, 0.0249, 0.5129], ["Al", 0.103, 0.8207, 0.5515], ["Al", 0.8408, 0.8033, 0.5711], ["O", 0.0399, 0.8365, 0.8017], ["O", 0.4984, 0.7224, 0.9533], ["O", 0.3541, 0.851, 0.8932], ["O", 0.9685, 0.1718, 0.9435], ["O", 0.4662, 0.6321, 0.5754], ["Al", 0.6646, 0.3379, 0.5274], ["Al", 0.4106, 0.2355, 0.9057], ["Al", 0.1886, 0.1519, 0.8486], ["O", 0.5763, 0.9427, 0.9305], ["O", 0.9755, 0.5164, 0.7294], ["Al", 0.5919, 0.0997, 0.9327], ["O", 0.7276, 0.1228, 0.9584], ["O", 0.3544, 0.856, 0.4341], ["O", 0.1304, 0.3753, 0.9311], ["Ca", 0.9841, 0.3372, 0.5795], ["O", 0.5088, 0.8347, 0.7719], ["Ca", 0.4934, 0.6003, 0.5091], ["O", 0.009, 0.2981, 0.6838], ["O", 0.3867, 0.8677, 0.5895], ["O", 0.1935, 0.624, 0.7635], ["O", 0.0437, 0.8291, 0.5024], ["O", 0.6314, 0.0491, 0.7392], ["Al", 0.7609, 0.5835, 0.6231], ["Al", 0.8646, 0.5475, 0.5383], ["O", 0.0205, 0.5388, 0.8949], ["O", 0.5431, 0.4148, 0.5502], ["Al", 0.16, 0.1028, 0.5875], ["O", 0.5715, 0.2661, 0.4901], ["Ca", 0.3972, 0.9266, 0.8316], ["O", 0.5003, 0.0257, 0.4523], ["O", 0.0912, 0.778, 0.8827], ["O", 0.7553, 0.8218, 0.7955], ["Al", 0.2923, 0.5617, 0.7269], ["Al", 0.9049, 0.7792, 0.7771], ["O", 0.1962, 0.439, 0.8412], ["Al", 0.2773, 0.4865, 0.4604], ["O", 0.6588, 0.5618, 0.8255], ["O", 0.9133, 0.7819, 0.7263], ["Ca", 0.052, 0.4966, 0.7937], ["O", 0.1744, 0.3621, 0.7488], ["O", 0.2007, 0.5076, 0.6856], ["O", 0.1201, 0.5791, 0.9802], ["O", 0.273, 0.2239, 0.8097], ["O", 0.4287, 0.4812, 0.7222], ["Al", 0.2398, 0.9707, 0.7106], ["O", 0.3413, 0.7076, 0.7066], ["Al", 0.6199, 0.421, 0.8077], ["Al", 0.4176, 0.9163, 0.4823], ["Al", 0.1739, 0.4779, 0.8909], ["O", 0.6733, 0.5484, 0.9533], ["O", 0.8976, 0.1346, 0.8018], ["Al", 0.7009, 0.0741, 0.5502], ["O", 0.2776, 0.596, 0.9024], ["O", 0.7102, 0.037, 0.498], ["O", 0.1836, 0.1203, 0.7179], ["Al", 0.3368, 0.3688, 0.8339], ["Al", 0.0795, 0.4166, 0.7088], ["O", 0.778, 0.9475, 0.5688], ["O", 0.1666, 0.1065, 0.4303], ["O", 0.404, 0.9693, 0.7074], ["O", 0.6375, 0.3846, 0.7528], ["Al", 0.5121, 0.4889, 0.5957], ["O", 0.277, 0.3267, 0.4543], ["Al", 0.7923, 0.5049, 0.4552], ["O", 0.4301, 0.5276, 0.4503], ["O", 0.2655, 0.1802, 0.8939], ["O", 0.3729, 0.4125, 0.9785], ["O", 0.6002, 0.019, 0.8209], ["Al", 0.4998, 0.1002, 0.711], ["O", 0.9894, 0.8024, 0.5875], ["O", 0.3992, 0.3971, 0.6182], ["Al", 0.8611, 0.058, 0.9249], ["O", 0.1877, 0.1297, 0.9663], ["O", 0.1776, 0.5926, 0.4328], ["Ca", 0.473, 0.5276, 0.9301], ["Al", 0.4402, 0.8633, 0.9352], ["Al", 0.8044, 0.001, 0.4574], ["O", 0.4539, 0.405, 0.8008], ["O", 0.4923, 0.1781, 0.6659], ["Al", 0.0631, 0.9054, 0.8505], ["Al", 0.6097, 0.1292, 0.4687], ["Al", 0.6502, 0.1436, 0.8492], ["O", 0.9011, 0.6361, 0.8026], ["O", 0.2068, 0.695, 0.5555], ["Al", 0.2528, 0.4619, 0.6354], ["O", 0.6199, 0.5105, 0.6325], ["O", 0.9563, 0.0336, 0.4558], ["Al", 0.1627, 0.5354, 0.5478], ["Al", 0.4767, 0.3606, 0.7506], ["O", 0.8054, 0.5994, 0.673], ["O", 0.7512, 0.2281, 0.5523], ["O", 0.8593, 0.3882, 0.4274], ["O", 0.2416, 0.2866, 0.6545], ["Al", 0.3834, 0.2379, 0.6338], ["O", 0.2865, 0.639, 0.6309], ["O", 0.1589, 0.4536, 0.5931], ["Al", 0.3872, 0.0101, 0.5647], ["O", 0.8457, 0.9227, 0.956], ["O", 0.933, 0.6707, 0.9497], ["O", 0.8126, 0.8354, 0.4492], ["Al", 0.1222, 0.2083, 0.9245], ["O", 0.4097, 0.3752, 0.8812], ["Al", 0.7676, 0.6758, 0.8289], ["Al", 0.2526, 0.7352, 0.8787], ["Al", 0.0133, 0.4967, 0.9478], ["Ca", 0.9991, 0.8862, 0.6489], ["Al", 0.3356, 0.7173, 0.5883], ["Al", 0.9193, 0.1292, 0.8517], ["Al", 0.2512, 0.2243, 0.7554], ["Al", 0.9614, 0.6892, 0.8975], ["O", 0.2543, 0.8824, 0.7556], ["O", 0.1897, 0.9978, 0.8389], ["O", 0.1667, 0.9619, 0.5631], ["O", 0.2788, 0.491, 0.5132], ["O", 0.8366, 0.4969, 0.5862], ["O", 0.1899, 0.8804, 0.6723], ["Al", 0.2092, 0.7164, 0.6699], ["O", 0.3637, 0.897, 0.9806], ["Al", 0.9362, 0.6445, 0.6998]]}, "definitions": "The barrier for holes is the channel's valence edge less the insulator's, and that for electrons is the insulator's conduction edge less the channel's. By our own rule, the glass's valence edge passes over one filled level for every 20 anions, which in oxides usually puts it 0.2 to 0.7 eV under the highest, and with nitrogen can put it further. Its conduction edge passes over up to as many empty levels that are spread over fewer than ten atoms.", "run_times": ["r²SCAN and HSE06 on the channel's crystal in our DFT code (8 atoms): 15 s on 16 vCPUs (AMD EPYC).", "melt, quench and vibrations of the glass with PET-MAD, 6 runs (120 atoms): 2,624 to 3,227 s each on 4 vCPUs (AMD EPYC).", "r²SCAN relaxation of the glass in our DFT code, 6 runs (120 atoms): 98 to 275 s each on 16 vCPUs (AMD EPYC).", "levels of the glass in our DFT code, once with HSE06 and twice with dielectric-dependent PBE0, 6 runs (120 atoms): 168 to 495 s each on 16 vCPUs (AMD EPYC, Intel Xeon).", "melt and quench of the insulator on the channel with PET-MAD, 10 runs (244 atoms): 553 to 1,349 s each on 16 vCPUs (AMD EPYC, Intel Xeon).", "r²SCAN relaxation of the stack in our DFT code, 10 runs (244 atoms): 131 to 268 s each on 16 vCPUs (AMD EPYC, Intel Xeon)."]}